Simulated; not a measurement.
{"capacitor": "A film of tetragonal (P4mm) PbZr₀.₅Ti₀.₅O₃ (001), 17 cation planes thick, ending in PbO, at the polar bulk's lattice, between V(001) electrodes", "model": "It's a periodic stack at 0 K, which starts as one domain with abrupt, coherent interfaces, though the search may move their outermost anions. One slab of the electrode joins the film's top to the next image's bottom, which shorts the capacitor. The cell's area is 31.8 Å², each plane has 2 of the film's cations, and the electrodes are strained onto it. The alloy is one ordered arrangement, with the same composition in every layer, so its gap can differ from a random alloy's. All but three planes at each face of the film move sideways as one, so in its middle the octahedra can't tilt, nor the film polarise in its plane. Each electrode is centred on the fourfold axis of a simple perovskite's cell, and the stack is held to whatever symmetry it has.", "method": "Plane-wave PAW DFT in VASP 6.6.1 at 520 eV, with 6 irreducible k-points, Gaussian smearing of 0.15 eV and no spin. For each face the learned potential PET-MAD proposed structures, from the registries that keep a simple perovskite's fourfold axis, at one orientation of the electrode. Where it found several low ones, they were ranked by three DFT steps each, in a film of 9 cation planes whose middle was held as in the bulk. The whole stack's atoms and its third cell vector were then relaxed in r²SCAN+rVV10, with PET-MAD proposing the steps. Every other method is a single point on that structure. A barrier is the distance from the Fermi level to the film's band edge, extrapolated to its outermost cations along the straight line of the electrostatic potential at its middle's atoms, whose slope is the field. In a polar (001) fluorite that line is fitted with a tail from each face, which falls to 31% a plane, so its field is the one that the middle would have without the faces' distortions. r²SCAN+rVV10's edges are those of a crystal that repeats the film's middle, on a Γ-centred mesh and without spin–orbit coupling. Each other method's edges are those, moved by its difference from r²SCAN+rVV10 in the bulk. r²SCAN+rVV10, PBEsol, LDA and RPBE, whose gaps are too small, are each self-consistent in the whole stack. The values with HSE06's edges keep r²SCAN+rVV10's potential and Fermi level in the stack. HSE06's shift of the bulk's edges is calculated with the PAW file Pb_d, and everything else with Pb_d_GW. The polarisation is the Berry phase of the crystal that repeats the middle, and the displacement field adds the electrons' response to the film's field, by PBEsol's optical permittivity. A layer's offset is null where it lacks a fifth or more of the bulk's anions. A contact is a pair within 1.2 times the sum of its covalent radii, and isn't a bond where anions lie between two metals.", "known_errors": "These ideal interfaces miss our marks against measured ones, which are rough, oxidised and full of defects. Our 52 barriers with HSE06's edges are a mean of 0.6 eV (28%) off, counting three that we couldn't calculate as wholly wrong, and their changes between electrodes 0.47 eV (94%), with 71% of signs right. In GaN the Fermi level always came out too near the valence band, by up to 1.2 eV. In our own tests, HSE06 in the whole stack differed from its edges alone by a mean of 0.15 eV, and by up to 0.7 (25%). An electrode twice as thick moved two stacks' barriers by up to 0.07 eV (3%), and Quantum ESPRESSO matched VASP's PBEsol barriers to a mean of 0.01 eV (under 1%). The barriers' changes on switching also miss our mark. Eight are a mean of 0.7 eV (130%) from measured ones, which is worse than guessing no change. SrRuO₃'s screening length on BaTiO₃ is 2.1 and 3.4 times two measured ones. An electrode twice as thick moved two stacks' changes by 0.05 eV (14 and 10%). Faces of nearly the same energy can have very different barriers, and the search can miss a lower one. Between HfO₂, Hf₀.₅Zr₀.₅O₂ and ZrO₂ on one electrode, beyond the usual shift between those films, 30% of the barriers differed by over 0.25 eV (14% of their mean), and the worst by 2.5 eV, which can reverse the change on switching. So such a difference may come from the face that was found, and not from the film or electrode.", "numerical_checks": "The relaxation took 28 DFT points, and left a largest force of 0.019 eV/Å. A single point with spin ended with moments of up to 1.85 µB, on V, and an energy 0.629 eV a cell lower. A finer k-mesh moves PBEsol's barriers by up to 0.009 eV (0.4% of its gap), and the voltage across the film from -0.327 to -0.316 V (by 3%). Spin moves r²SCAN+rVV10's barriers by up to 0.061 eV (2.2% of its gap), and the voltage across the film from -0.364 to -0.399 V (by 9%).", "doubts": ["The electrode is strained by up to 5.3%.", "Some of these results are doubtful; see the notes after them."], "the_film's_bulk": {"lattice": "stress-free", "atoms_in_its_cell": 10, "that_cell's_r²SCAN+rVV10_edges_A": [5.64, 5.64, 4.257], "angles_deg": [90.0, 90.0, 90.0], "gaps_eV": {"r²SCAN+rVV10": 2.8, "PBEsol": 2.39, "LDA": 2.34, "RPBE": 2.49, "TASK": 3.41, "HSE06": 3.51}, "the_polar_phase's_r²SCAN+rVV10_polarisation_across_the_film_uC_per_cm2": 84.5, "its_PBEsol_optical_permittivity": 6.25}, "the_electrodes": {"crystal": "bcc V", "face": "V(001)", "r²SCAN+rVV10_bulk_a_b_c_A": [2.979, 2.979, 2.979], "principal_strains_to_fit_the_film_percent": [-5.3, -5.3], "atomic_planes": 6, "atoms_in_its_first_plane": {"V": 4}}, "on_switching": {"about": "The downward state is the upward one inverted. Each electrode starts from one registry in both polarities, but this stack has no rotation axis to hold it, so its faces can slide and distort as they relax. The effective screening length is ε₀ times the barrier's change over the displacement field's, and is negative where that bonding outweighs the imperfect screening.", "either_electrode": {"electron_barrier_with_the_polarisation_pointing_away_less_towards_it_eV": {"r²SCAN+rVV10": 0.36, "PBEsol": 0.33, "LDA": 0.32, "RPBE": 0.35, "the_methods_agree_in_sign": "yes", "PBEsol_on_a_finer_k-mesh": 0.32, "r²SCAN+rVV10_with_spin": 0.4}, "r²SCAN+rVV10_effective_screening_length_A": 0.02}}, "polarised_upwards": {"outcome": "It stays polar, with 98% of the bulk's polarisation across its middle.", "between_the_outermost_cation_planes_A": 34.19, "barriers_at_the_bottom_and_top_eV": {"HSE06's edges on r²SCAN+rVV10's line-up": {"for_electrons": [1.25, 0.89], "for_holes": [2.27, 2.63]}, "r²SCAN+rVV10": {"for_electrons": [0.95, 0.58], "for_holes": [1.86, 2.23]}, "PBEsol": {"for_electrons": [0.74, 0.42], "for_holes": [1.65, 1.98]}, "LDA": {"for_electrons": [0.68, 0.36], "for_holes": [1.66, 1.98]}, "RPBE": {"for_electrons": [0.78, 0.42], "for_holes": [1.71, 2.07]}, "PBEsol_on_a_finer_k-mesh": {"for_electrons": [0.74, 0.43], "for_holes": [1.65, 1.97]}, "r²SCAN+rVV10_with_spin": {"for_electrons": [0.92, 0.52], "for_holes": [1.89, 2.29]}}, "upward_field_in_the_film_MV_per_cm": {"r²SCAN+rVV10": -1.1, "PBEsol": -1.0, "LDA": -0.9, "RPBE": -1.0}, "r²SCAN+rVV10_in_the_middle": {"upward_polarisation_of_its_structure_at_no_field_uC_per_cm2": 83.0, "upward_displacement_field_uC_per_cm2": 82.4, "strain_across_the_film_percent": 0.0}, "r²SCAN+rVV10_cation_planes_from_the_bottom": {"height_A": [0.0, 2.32, 4.6, 6.53, 8.87, 10.78, 13.13, 15.04, 17.39, 19.3, 21.64, 23.56, 25.9, 27.82, 30.12, 32.05, 34.19], "cations'_offset_above_their_layer's_anions_A": [2.16, 0.4, 0.44, 0.36, 0.47, 0.35, 0.47, 0.35, 0.47, 0.35, 0.47, 0.35, 0.47, 0.36, 0.43, 0.39, 0.2], "that_offset_in_the_bulk_A": [0.48, 0.36, 0.48, 0.36, 0.48, 0.36, 0.48, 0.36, 0.48, 0.36, 0.48, 0.36, 0.48, 0.36, 0.48, 0.36, 0.48], "states_at_the_Fermi_level_per_eV_and_cation": [0.26, 0.028, 0.0047, 0.0013, 0.00011, 4.5e-05, 4.2e-06, 2.2e-06, 5.2e-06, 2.2e-06, 5e-05, 4e-05, 0.00065, 0.0015, 0.017, 0.043, 0.3], "cations'_mean_Bader_charge_e": [0.43, 2.39, 1.4, 2.46, 1.4, 2.46, 1.4, 2.46, 1.4, 2.46, 1.4, 2.46, 1.4, 2.46, 1.39, 2.45, 0.52]}, "r²SCAN+rVV10_interfaces": {"bottom": {"outermost_cations_to_the_electrode's_first_plane_A": 2.49, "that_plane's_buckling_A": 0.06, "outermost_non-metals'_heights_beyond_those_cations_A": {"O": [2.15, 2.17]}, "contacts_from_the_film_to_the_electrode": [{"pair": "O–V", "per_nm2": 31.4, "shortest_and_mean_A": [2.0, 2.02]}, {"pair": "Pb–V", "per_nm2": 25.2, "shortest_and_mean_A": [2.91, 3.24]}], "this_face_has_reacted": "The electrode took 2 of the film's O in each cell, against 2 of its cations in a plane.", "Bader_charge_of_the_electrode's_nearer_half_e_per_nm2": 9.23, "outermost_non-metals'_mean_Bader_charges_e": {"O": -1.35}, "search": "PET-MAD relaxed 8 structures, and DFT tried 2. In J/m² over the chosen one, as the mean of both polarities, they had 0.00, 0.24 in r²SCAN+rVV10, roughly, and 0.00, 0.15 on PET-MAD."}, "top": {"outermost_cations_to_the_electrode's_first_plane_A": 2.38, "that_plane's_buckling_A": 0.7, "outermost_non-metals'_heights_beyond_those_cations_A": {"O": [-0.36, -0.03]}, "contacts_from_the_film_to_the_electrode": [{"pair": "O–V", "per_nm2": 3.1, "shortest_and_mean_A": [1.96, 1.96]}, {"pair": "Pb–V", "per_nm2": 18.9, "shortest_and_mean_A": [2.67, 3.07]}], "Bader_charge_of_the_electrode's_nearer_half_e_per_nm2": 2.07, "outermost_non-metals'_mean_Bader_charges_e": {"O": -1.25}, "search": "PET-MAD relaxed 8 structures, and DFT tried 2. In J/m² over the chosen one, as the mean of both polarities, they had 0.00, 0.24 in r²SCAN+rVV10, roughly, and 0.00, 0.15 on PET-MAD."}}, "r²SCAN+rVV10_structure": {"formula": "O50Pb18Ti8Zr8V24", "cell_A": [[5.64, 0.0, 0.0], [0.0, 5.64, 0.0], [1.41, 1.41, 47.033]], "only_these_atoms_are_printed": "those from 0.7 Å inside the outermost cations' planes to 3.7 Å outside", "atoms_x_y_z_A": "V 3.65 3.64 -2.51; V 0.82 0.83 -2.51; V 3.63 0.81 -2.49; V 0.79 3.61 -2.45; O 2.23 5.05 -2.17; O 5.02 2.20 -2.15; Pb 0.02 5.23 0.00; Pb 2.41 2.84 0.00; O 0.40 3.22 33.82; O 3.19 0.37 34.16; Pb 0.24 0.11 34.19; Pb 2.93 3.06 34.19; V 3.35 0.53 36.11; V 0.64 3.46 36.56; V 0.34 0.64 36.81; V 3.46 3.16 36.81"}}, "notes_on_the_results": {"doubts": ["In this stack, the bottom face reacted in the search and isn't abrupt, as the electrode took 2 of the film's O in each cell, against 2 of its cations in a plane."]}, "run_times": ["r²SCAN+rVV10 relaxation of the film's bulk crystal in VASP (10 atoms): 1,257 s on 32 vCPUs (AMD EPYC).", "r²SCAN+rVV10, PBEsol, LDA, RPBE, TASK band edges of the film's bulk crystal in VASP (10 atoms): 85 s on 32 vCPUs (Intel Xeon).", "r²SCAN+rVV10, HSE06 band edges of the film's bulk crystal in VASP (10 atoms): 693 s on 32 vCPUs (Intel Xeon).", "r²SCAN+rVV10 Berry phases and PBEsol optical permittivity of the film's bulk crystal in VASP (10 atoms): 936 s on 32 vCPUs (AMD EPYC).", "r²SCAN+rVV10 relaxation of an electrode's bulk crystal in VASP (2 atoms): 310 s on 16 vCPUs (AMD EPYC).", "search for an interface's structure with the learned potential PET-MAD, 2 runs (58 atoms): 47 to 50 s each on 8 vCPUs (AMD EPYC).", "first relaxation of a capacitor with the learned potential PET-MAD, 3 runs (68 to 108 atoms): 14 to 18 s each on 8 vCPUs (AMD EPYC, Intel Xeon).", "r²SCAN+rVV10 relaxation of a capacitor in VASP, with steps from PET-MAD, 6 runs (68 to 108 atoms): 1,920 to 10,827 s each on 32 vCPUs (AMD EPYC, Intel Xeon).", "r²SCAN+rVV10 single point of a capacitor in VASP, with Bader charges by critic2 (108 atoms): 1,524 s on 32 vCPUs (AMD EPYC).", "PBEsol, LDA, RPBE single points of a capacitor in VASP (108 atoms): 2,701 s on 32 vCPUs (AMD EPYC).", "PBEsol single point of a capacitor in VASP (108 atoms): 1,912 s on 32 vCPUs (Intel Xeon).", "r²SCAN+rVV10 single point of a capacitor with spin in VASP (108 atoms): 9,716 s on 32 vCPUs (Intel Xeon).", "single points of a capacitor in VASP, with no result: 2,127 s on 32 vCPUs (AMD EPYC).", "r²SCAN+rVV10 band edges and Berry phase of a crystal that repeats the film's middle in VASP (10 atoms): 128 s on 32 vCPUs (AMD EPYC)."]}